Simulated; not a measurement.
{"formula": "SbO2", "space_group": "C2/c", "property": "effective masses", "method": {"name": "r²SCAN without spin–orbit coupling or phonons, as the bare bands' conductivity masses, averaged over each edge's carriers at 300 K", "program": "The DFT code and BoltzTraP2 26.3.1", "known_error": "In our tests against HSE06 with spin–orbit coupling, r²SCAN's mean masses were 8% off for the electrons of 12 semiconductors and 13% off for the holes of nine, which were mostly too light."}, "notes": ["A carrier's mass is the harmonic mean over directions.", "The distance to the next band is the least at one k-point, among the states within 0.1 eV of the edge.", "Coordinates of k are in the reciprocal axes of the conventional cell.", "The remaining notes are on the crystal's structure and ground state.", "The gap in r²SCAN is typically 20 to 30% too narrow, by our tests."], "values": {"electron_mass_mₑ": 0.82, "electron_masses_by_direction_mₑ": {"normal to the ab plane": 0.49, "along b": 0.72, "along a": 4.1}, "electron_density_of_states_mass_mₑ": 1.6, "effective_density_of_conduction_states_at_300_K_per_cm3": 5.2e+19, "conduction_bottom_at": "near k = (0.63, 0, 0.03)", "distance_to_the_next_conduction_band_eV": 1.18, "hole_mass_mₑ": 1.9, "hole_masses_by_direction_mₑ": {"at 36° from a": 0.82, "at 36° from the normal to the ab plane": 4.3, "along b": 6.3}, "hole_density_of_states_mass_mₑ": 3.7, "effective_density_of_valence_states_at_300_K_per_cm3": 1.8e+20, "valence_top_at": "near k = (0.22, 0.02, 0.11)", "distance_to_the_next_valence_band_eV": 0.37}, "structure": {"cell": {"a": 12.126, "b": 4.864, "c": 5.406, "beta": 104.22}, "sites": [["Sb", "4c", 0.25, 0.25, 0], ["Sb", "4e", 0, 0.2124, 0.25], ["O", "8f", 0.0938, 0.0876, 0.9657], ["O", "8f", 0.1924, 0.4484, 0.6761]], "relaxed_in": "r²SCAN", "starting_structure": "a measured one from the Crystallography Open Database"}, "ground_state": {"method": "r²SCAN", "program": "dft", "energy_above_hull_meV_per_atom": 0, "magnetic_order": "none"}, "run_times": {"this_property": ["r²SCAN single point with band energies, 2 runs (12 atoms, 60 k-points): 3 s (bands at 2 k-points) and 9 s (bands at 104 k-points) on 4 vCPUs (AMD EPYC).", "r²SCAN single point with band energies, 4 runs (12 atoms, 60 k-points): from 7 s to 18 s (both of those: bands at 320 k-points) on 16 vCPUs (AMD EPYC), summing to 49 s.", "BoltzTraP2, band interpolation and Boltzmann transport (12 atoms, 3 bands, 575 irreducible k-points): 7 s on 4 vCPUs (Intel Xeon).", "Together these used 14 vCPU-minutes."]}}